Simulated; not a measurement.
{"formula": "K2CoO3", "space_group": "Cmcm", "property": "magnetic ordering temperature, exchange couplings and magnons", "method": {"name": "r²SCAN linear response, with a classical Monte Carlo", "program": "The DFT code and UppASD 6.0.2"}, "notes": ["The spins are turned slightly, with all the electrons free to relax, and the energy is mapped on E = −Σ J e·e over pairs of unit vectors, so a positive J favours parallel spins.", "The magnons are from linear spin-wave theory without anisotropy.", "The response leaves out the U with which the crystal was relaxed.", "The Curie–Weiss temperature is much rougher than an ordering temperature, and can have the wrong sign where couplings compete.", "A coupling's neighbours are the number of such pairs that an atom of its first site has, on average.", "With the same couplings, quantum spins S would have mean-field and Curie–Weiss temperatures (S + 1)/S times as large as these classical ones.", "An element's sites are numbered as they come in the structure.", "The remaining notes are on the crystal's structure and ground state.", "In our tests on oxides, the gap in r²SCAN with a U missed measured ones by 0.5 eV on average, and was about as often too wide as too narrow.", "r²SCAN+U can choose the wrong magnetic order, or give one to a crystal that really has none."], "caution": "The crystal's structure or ground state is in some doubt; see the notes after the results.", "values": {"neel_temperature_K": 41, "mean_field_temperature_K": 79, "curie_weiss_temperature_K": -83, "model_keeps_the_order": true, "magnon_bandwidth_meV": 14, "fastest_magnon_speed_km_per_s": 5.9, "slowest_magnon_speed_km_per_s": 1.9, "mean_spins_with_what_they_induce_μB": {"Co": 2.92}, "chief_couplings": [{"pair": "Co–Co", "distance_Å": 2.85, "neighbours": 2, "spins": "opposed", "J_meV": -7.88}, {"pair": "Co–Co", "distance_Å": 5.29, "neighbours": 2, "spins": "parallel", "J_meV": -0.22}, {"pair": "Co–Co", "distance_Å": 6.04, "neighbours": 4, "spins": "opposed", "J_meV": -0.27}, {"pair": "Co–Co", "distance_Å": 6.47, "neighbours": 2, "spins": "opposed", "J_meV": -1.8}, {"pair": "Co–Co", "distance_Å": 6.97, "neighbours": 2, "spins": "parallel", "J_meV": 0.3}]}, "structure": {"cell": {"a": 9.719, "b": 6.975, "c": 5.293}, "sites": [["K", "8g", 0.1607, 0.1539, 0.25], ["Co", "4c", 0, 0.5765, 0.25], ["O", "4c", 0, 0.8314, 0.25], ["O", "8e", 0.375, 0, 0]], "relaxed_in": "r²SCAN+U (U = 2.3 eV on Co)", "starting_structure": "a calculated one from the Alexandria database"}, "ground_state": {"method": "r²SCAN+U", "program": "dft", "energy_above_hull_meV_per_atom": 33, "magnetic_order": "antiferromagnetic"}, "notes_on_the_results": {"notes": ["In this calculation it is an insulator. The moment on O1 (0.58 μB) counts as induced, and not as a spin. Induced moments are by Hirshfeld's partitioning.", "All of one atom's couplings add up to: Co +20.3 meV. In such a sum each counts as positive where it favours this order. The model fades them out between 7 and 14 Å, and each sum is of the faded ones, though the chief couplings are given whole. In the model, parallel spins lie 21 meV per spin above this order, with the structure held.", "In the model this order is stable against every small turn, so no spiral, canting or other order lies lower.", "The response is on a k-mesh of 216 points, with a smearing of 0.05 eV.", "The remaining notes are on the crystal's structure and ground state.", "The crystal lies 33 meV per atom above another structure of this formula, one from Alexandria in space group Cmce."]}, "run_times": {"this_property": ["r²SCAN single point (12 atoms, 105 k-points, spin-polarised, light settings): 38 s on 4 vCPUs (Intel Xeon).", "r²SCAN single point with exchange couplings (12 atoms, 216 k-points, spin-polarised): 5.7 min on 16 vCPUs (Intel Xeon).", "UppASD, classical Heisenberg Monte Carlo temperature scan with the model's ground state and spin waves (2 spins and 130 couplings per cell, supercells of some thousands of spins): 84 s on 2 vCPUs (Intel Xeon).", "Together these used 96 vCPU-minutes."]}}